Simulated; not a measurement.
{"formula": "Mg3ZnS4", "space_group": "P-43m", "property": "electric field gradients and quadrupole couplings", "method": {"name": "r²SCAN", "program": "dft", "known_error": "In our tests on 74 crystals, 83 quadrupole couplings of various elements lay typically 10% from the measured ones, and within 25% four times in five, though small ones can be far off."}, "notes": ["The gradients are for atoms at rest. Vzz is the tensor's principal value of largest size. A coupling is the size of eQVzz/h, for the isotope's tabulated quadrupole moment Q (Stone, IAEA, INDC(NDS)-0833, 2021).", "The remaining notes are on the crystal's structure and ground state.", "The gap in r²SCAN is typically 20 to 30% too narrow, by our tests."], "structure": {"cell": {"a": 5.594}, "sites": [["Mg", "3c", 0, 0.5, 0.5], ["Zn", "1a", 0, 0, 0], ["S", "4e", 0.2435, 0.2435, 0.2435]], "relaxed_in": "r²SCAN", "starting_structure": "a calculated one from the Alexandria database"}, "values": {"sites": {"Mg": {"Vzz_1e21_V_per_m2": 0.32, "asymmetry": 0.0, "Vzz_axis": "along ⟨100⟩", "isotope": "25Mg", "quadrupole_coupling_size_MHz": 1.55, "highest_NQR_line_MHz": 0.466}, "Zn": {"Vzz_1e21_V_per_m2": 0.0}, "S": {"Vzz_1e21_V_per_m2": 4.19, "asymmetry": 0.0, "isotope": "33S", "quadrupole_coupling_size_MHz": 7.04, "highest_NQR_line_MHz": 3.52}}}, "ground_state": {"method": "r²SCAN", "program": "dft", "energy_above_hull_meV_per_atom": 35, "magnetic_order": "none"}, "run_times": {"this_property": ["r²SCAN single point with electric field gradients (8 atoms, 256 k-points): 6 s on 4 vCPUs (Intel Xeon)."]}}